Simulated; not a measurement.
{"formula": "KMgF3", "space_group": "Pm-3m", "property": "the electronic and static permittivities, Born charges and optical vibrations at Γ", "method": {"name": "the dielectric response, starting from the crystal as relaxed in r²SCAN+D3", "program": "our DFT code", "run_in": "r²SCAN+D3", "as_run": ["Our DFT code calculated the response to a field and the vibrations at Γ by perturbation theory in r²SCAN+D3, for the relaxed crystal."], "by_quantity": ["birefringence: r²SCAN+D3, of the electrons alone, at long wavelengths; in size", "refractive index: r²SCAN+D3, of the electrons alone, at long wavelengths"], "in_general": "Perturbation theory gives the electronic permittivity and, except in most magnets, the Born charges. Where it can't take the ground state's functional, another stands in. Harmonic vibrations give the ions' part. Against measurements, r²SCAN's electronic permittivity was typically 5% off (HSE06's 2%), at worst 31% high or 66% low, and the top frequency 3%. Across 120 crystals, r²SCAN's static permittivity was typically 4% off below 20, and 21% above. Our DFT code gives the electrons' response and force constants. A repeat uses VASP. Our own scripts take slopes where runs give only forces or Berry phases, impose symmetry and sum rules, find the modes, and apply Gonze and Lee's formulas."}, "notes": ["Our DFT code calculated the response to a field and the vibrations at Γ by perturbation theory in r²SCAN+D3, for the relaxed crystal."], "structure": {"cell": {"a": 3.963}, "sites": [["K", "1a", 0, 0, 0], ["Mg", "1b", 0.5, 0.5, 0.5], ["F", "3c", 0, 0.5, 0.5]], "relaxed_in": "r²SCAN+D3", "starting_structure": "a measured one from the Crystallography Open Database"}, "values": {"electronic_permittivity": 2.03, "static_permittivity": 6.0, "refractive_index": 1.426, "birefringence": 0, "lowest_optical_vibration_at_Γ_in_cm⁻¹": 164, "highest_vibration_at_Γ_without_the_longitudinal_shift_in_cm⁻¹": 490, "highest_vibration_at_Γ_with_the_longitudinal_shift_in_cm⁻¹": 579}, "notes_on_the_results": {"notes": ["Electronic permittivity ε∞, with the ions held: 2.03. Well below the gap and above the vibrations, the mean gives a refractive index of 1.426.", "Born charges in e, as means over directions: K +1.18, Mg +2.00, F −1.06.", "Static permittivity, with the ions free and the cell held: 5.97. Of the 3.94 that the ions add to the mean, 2.12 comes from the vibration at 164 cm⁻¹ (kinetic energy 67% K and 27% F), 1.26 from that at 295 cm⁻¹ (57% F and 42% Mg) and 0.56 from that at 490 cm⁻¹ (69% F and 31% Mg). The polar vibrations' mean frequency, weighted by what each adds and taken over inverse squares, is 203 cm⁻¹.", "Optical vibrations at Γ, without the longitudinal shift, in cm⁻¹: 164* (×3), 198 (×3), 295* (×3), 490* (×3). Those marked * are infrared-active. The lowest one's kinetic energy is 67% K and 27% F, and the highest one's 69% F and 31% Mg. With the field that a long polar wave brings, the highest frequency in any direction is 579 cm⁻¹, and that vibration's kinetic energy is 52% F and 46% Mg."]}, "run_times": {"this_calculation": ["Our DFT code, r²SCAN+D3 DFPT Γ-point phonons, permittivity and Born charges with their ground state (5 atoms, 128 k-points): 20 s on 4 vCPUs (AMD EPYC)."]}}